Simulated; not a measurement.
{"formula": "Mg4Ag4Zn3", "space_group": "I4/mmm", "property": "orbital make-up of the electronic states", "method": {"name": "r²SCAN, with Löwdin's projections of the states", "program": "our DFT code", "known_error": "In our tests on 61 crystals, our DFT code and VASP agreed within 0.05 eV on a centre and 1 point on a share nine times in ten, but another choice of orbitals often changes a share by 10 to 60% of itself, and typically moves a centre by 0.1 eV, or by 0.3 for an early metal's d and 0.7 for a metal's p."}, "notes": ["Our DFT code projects the states on free atoms' orbitals, made orthogonal by Löwdin's method, and our own script averages over energy, so counts and shares are approximate.", "A shell's centre is the mean energy of the middle 80% of its filled states, over all its element's atoms, and its marks are the means around their 10% and 90% points. Its count includes its share of the bonds, so a formally empty shell has one too.", "In our tests against measurement (in arXiv:1505.05245 and arXiv:2007.11150), r²SCAN put the d states of Zn and Cd 1.6 to 3.2 eV too high.", "Energies are from the Fermi level, and states are counted down to −12 eV, or −17 for Zn 3d. A shell may have gaps between its marks, so its centre is a mean and needn't be a level. Weight in a distant band can pull a mark far out, and the centre too.", "Densities of states are of both spins, and are converged to about 5%, except beside narrow peaks and in dips. Those at the Fermi level are averaged over about 0.1 eV, so beside a steep edge they take in its tail."], "caution": "Some of these results are doubtful; see the notes after them.", "structure": {"cell": {"a": 3.347, "c": 33.645}, "sites": [["Mg", "4e", 0, 0, 0.1822], ["Mg", "4e", 0, 0, 0.4532], ["Ag", "4e", 0, 0, 0.0945], ["Ag", "4e", 0, 0, 0.2739], ["Zn", "2a", 0, 0, 0], ["Zn", "4e", 0, 0, 0.3646]], "relaxed_in": "r²SCAN", "starting_structure": "a calculated one from the Alexandria database"}, "values": {"filled_shells": {"Ag 4d": {"electrons_per_atom": 9.9, "centre_eV": -5.34, "lower_mark_eV": -6.3, "upper_mark_eV": -4.3}, "Zn 3d": {"electrons_per_atom": 10.0, "centre_eV": -7.67, "lower_mark_eV": -7.9, "upper_mark_eV": -7.4}}, "states_at_the_fermi_level_per_eV_per_atom": 0.27, "mean_states_per_eV_per_atom_in_ranges_from_the_fermi_level": {"−1.5 to 0 eV": 0.29, "−0.3 to 0 eV": 0.28, "0 to 0.3 eV": 0.25, "0 to 1.5 eV": 0.23}, "shares_at_the_fermi_level_percent": {"Ag 4d": 4, "the rest": 96}, "states_at_the_fermi_level_per_eV_per_atom_of_its_element": {"Ag 4d": 0.026, "Zn 3d": 0.004}}, "ground_state": {"method": "r²SCAN", "program": "our DFT code", "energy_above_hull_meV_per_atom": 57, "magnetic_order": "none"}, "notes_on_the_results": {"notes": ["Within 1.5 eV of the Fermi level the density of states, per eV and atom and averaged over about 0.1 eV, is highest (0.32) at −1.05 eV. Within 1.5 eV of the Fermi level it is lowest (0.18) at +1.00 eV.", "The rest of the states lies in shells that aren't named, such as most elements' outer s, or in no orbital, as between the atoms. At the Fermi level it is so large that the named shells are a poor description. Most metals' empty p shells aren't projected on, so their neighbours' counts and shares take in part of that weight.", "The remaining notes are on the crystal's structure and ground state.", "The crystal's relaxation began in space group Immm with 11 atoms in the primitive cell, and ended within 0.03 Å of the higher symmetry of space group I4/mmm."]}, "run_times": {"this_property": ["Our DFT code, r²SCAN single point with density of states (11 atoms, 11×11×11 k-mesh, 20×20×20 k-mesh for the density of states): 1.9 min on 16 vCPUs (AMD EPYC)."]}}